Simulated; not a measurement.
{"formula": "BaSr4Au2O8", "space_group": "I4/mmm", "property": "Bader charges", "method": {"name": "r²SCAN, with Bader's analysis of the density", "program": "our DFT code", "known_error": "In our tests on over 100 crystals, our DFT code's and VASP's mean charges of an element differed by 0.01 e in the median, and by about 0.3 e at most, in perchlorates, where our DFT code's match a calculation with all the electrons."}, "notes": ["A Bader charge is not an oxidation state: in a salt it's usually smaller, and in an alloy it also counts how the atoms share the space.", "Our own script averages the atoms' charges, and gives any maximum of the density on a bond between two like atoms of a non-metal or metalloid to those atoms.", "The values leave out spin–orbit coupling.", "The remaining notes are on the crystal's structure and ground state.", "In our tests on compounds of Rh, Ir, Pd, Pt or Au with oxygen or a halogen, the gap in r²SCAN was typically 30 to 50% narrower than HSE06's, which may itself be too wide."], "values": {"mean_charges_e": {"Ba": 1.56, "Sr": 1.59, "Au": 0.97, "O": -1.23}, "mean_basin_volumes_Å3": {"Ba": 21.5, "Sr": 16.4, "Au": 17.1, "O": 14.1}}, "structure": {"cell": {"a": 8.434, "c": 6.584}, "sites": [["Ba", "2a", 0, 0, 0], ["Sr", "8h", 0.2784, 0.2784, 0], ["Au", "4d", 0, 0.5, 0.25], ["O", "16n", 0, 0.2603, 0.2432]], "relaxed_in": "r²SCAN", "starting_structure": "a calculated one, made by putting other elements into a structure from the Materials Project or the Crystallography Open Database and relaxing it with the learned potential PET-OMat"}, "ground_state": {"method": "r²SCAN", "program": "our DFT code", "energy_above_hull_meV_per_atom": 0, "magnetic_order": "none"}, "run_times": {"this_property": ["Our DFT code, r²SCAN single point with Bader charges (15 atoms, 192 k-points): 17 s on 4 vCPUs (AMD EPYC)."]}}